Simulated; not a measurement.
{"formula": "Cs2UF6", "space_group": "P-3m1", "property": "effective masses", "method": {"name": "r²SCAN+U without spin–orbit coupling or phonons, as the bare bands' conductivity masses, averaged over each edge's carriers at 300 K", "program": "The DFT code and BoltzTraP2 26.3.1"}, "notes": ["A carrier's mass is the harmonic mean over directions.", "The distance to the next band is the least at one k-point, among the states within 0.1 eV of the edge.", "A density-of-states mass is that of one band with both spins which would hold as many carriers.", "The moments are held in their order, which a real crystal may have lost at 300 K. Another order, even of nearly the same energy, can halve or double a heavy mass.", "Values are capped at 50 mₑ. A heavier mass is only rough, and the interpolation's noise can make it far too light.", "These masses can depend strongly on the U, and with the same U two codes differed by a quarter in one of our tests. Real carriers in such a crystal may hop as small polarons, which are left out.", "In reality an actinide's 5f bands are much changed by spin–orbit coupling and by correlation, which are left out, so the figures for any edge that is made of them are only a rough guide.", "The remaining notes are on the crystal's structure and ground state.", "The ground state's moments on uranium are the spins alone, without the orbital moments that spin–orbit coupling brings. The real moments on uranium, and their order, may be quite different, or they may vanish.", "In our tests on UO₂, CeO₂ and CeF₃, the gap in r²SCAN+U was about 1 to 3 eV too narrow (against the measured gaps in Chen and Kaltsoyannis, J. Phys. Chem. C 126, 11426, 2022; Lukens et al., Chemical Science, 2023; and Itoh et al., Journal of Luminescence, 2009).", "With spin–orbit coupling a gap in r²SCAN+U is usually too narrow, so it needn't be nearer the real one than the gap without.", "r²SCAN+U can choose the wrong magnetic order, or give one to a crystal that really has none."], "caution": "Some of these results are doubtful; see the notes after them.", "structure": {"cell": {"a": 6.613, "c": 5}, "sites": [["Cs", "2d", "1/3", "2/3", 0.2998], ["U", "1a", 0, 0, 0], ["F", "6i", 0.1601, 0.8399, 0.762]], "relaxed_in": "r²SCAN+U (U = 1 eV on uranium)", "starting_structure": "a calculated one from the Alexandria database"}, "values": {"electron_mass_mₑ": "over 50", "electron_masses_by_direction_mₑ": {"in the ab plane": "over 50", "along c": "over 50"}, "electron_density_of_states_mass_mₑ": 35, "effective_density_of_conduction_states_at_300_K_per_cm3": 5.1e+21, "conduction_bottom_at": "M", "distance_to_the_next_conduction_band_of_its_spin_eV": 0.0, "distance_to_the_conduction_bottom_of_the_other_spin_eV": 0.55, "hole_mass_mₑ": "over 50", "hole_masses_by_direction_mₑ": {"in the ab plane": "over 50", "along c": "over 50"}, "hole_density_of_states_mass_mₑ": 22, "effective_density_of_valence_states_at_300_K_per_cm3": 2.6e+21, "valence_top_at": "A", "distance_to_the_next_valence_band_of_its_spin_eV": 0.34, "distance_to_the_valence_top_of_the_other_spin_eV": "over 3"}, "ground_state": {"method": "r²SCAN+U", "program": "dft", "energy_above_hull_meV_per_atom": 43, "magnetic_order": "ferromagnetic", "kind_of_order_is_decided_in_this_method": false}, "notes_on_the_results": {"notes": ["Electrons, whose edge lies at M: 160 mₑ in the ab plane and 390 along c, with a harmonic mean of 200. Their density-of-states mass, that of one band with both spins which would hold as many carriers as all their valleys do, is 34.7 mₑ. At the edge's own wavevector, the next band of its spin lies 0.02 eV higher. Among the states within 0.1 eV of the edge, that vertical distance falls to zero. The other spin's edge lies about 0.55 eV higher.", "Holes, whose edge lies at A: 540 mₑ in the ab plane and 130 along c, with a harmonic mean of 260. Their density-of-states mass, that of one band with both spins which would hold as many carriers as all their valleys do, is 21.9 mₑ. At the edge's own wavevector, the next band of its spin lies 0.44 eV lower. Among the states within 0.1 eV of the edge, that vertical distance falls to about 0.34 eV. The other spin's edge lies about 4.05 eV lower.", "HSE06 puts the valence top at M, so the holes' masses may differ from these.", "The remaining notes are on the crystal's structure and ground state.", "The crystal lies 43 meV per atom above another structure of this formula, one built by analogy with a form of Rb₂UF₆, in space group Cmcm.", "The magnetic order is undecided, since the lowest states are too close to rank with confidence."], "on_the_method": {"known_error": "We have no test on magnets or on bands as narrow as its electrons' and holes', whose masses depend strongly on the functional and the U, and whose real carriers often hop as small polarons."}}, "run_times": {"this_property": ["r²SCAN+U single point with band energies, 4 runs (9 atoms, 288 k-points, spin-polarised): from 12 s (bands at 51 k-points) to 26 s (bands at 320 k-points) on 16 vCPUs (AMD EPYC), summing to 75 s.", "r²SCAN+U single point with band energies (9 atoms, 288 k-points, bands at 1 k-point, spin-polarised): 41 s on 4 vCPUs (AMD EPYC).", "BoltzTraP2, band interpolation and Boltzmann transport (9 atoms, 6 bands, 51 irreducible k-points): 5 s on 4 vCPUs (AMD EPYC).", "Together these used 23 vCPU-minutes."]}}